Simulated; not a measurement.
{"reaction": "[Ga(H₂O)₆]³⁺ + NCS⁻ ⇌ [Ga(NCS)(H₂O)₅]²⁺ + H₂O", "what": "Binding of NCS⁻, to give Ga(III) with 1 × thiocyanate, at a net charge of +2", "ligand": {"name": "thiocyanate", "as_a_neutral_molecule": "HNCS", "SMILES_without_its_movable_protons,_and_with_its_donors_numbered": "[S-:1]C#[N:2]"}, "about": "An equilibrium in water at 25 °C and infinite dilution, of the sort that decides what wet etches, cleans and polishes dissolve and keep in solution. A complex here has one central atom, and is given in its lowest form found, with whatever number of bound waters that has. Ions and ligands are crossed to fill series, so many of these species would really precipitate, polymerise or react further, or form too slowly to be seen, and none of that is considered.", "series": ["Binding of NCS⁻, to give M(III) with 1 × thiocyanate, at a net charge of +2", "Binding of L, with a charge of −1, to give Ga(III) with 1 × L, at a net charge of +2", "Binding of NCS⁻, to give Ga(III) with n × thiocyanate, at a net charge of +3 − n"], "method": {"solvent": "There are two models of the water, both inside a continuum. The fuller one gives each solute 12 explicit outer waters, beyond any that are bound to its centre. The other has no outer waters. The continuum has no hydrogen bonds, and hydrates small or highly charged ions too weakly, so without outer waters a reaction that neutralises charge is often too favourable by many powers of ten.", "structures": "The learned potential OrbMol-v2, with a cheap continuum and corrections from DFT, searched the number of bound waters, the donors, the protons' places, the shape and the conformation. The lowest forms were then relaxed in B3LYP-D4 by PySCF, in C-PCM water with SMD's radii, with def2-SVP on H to F, def2-TZVP on heavier atoms (less the main groups' f functions), and diffuse functions on N, chalcogens and halogens. They were ranked by their free energy in ωB97M-V, the main method, less 8 kJ/mol for each bound water, which is our estimate of its gain from outer waters. The lowest was given outer waters, as were any close second and any likely form with one or two more bound waters, which may last only among outer ones. The lowest of those was then taken, by that method and the potential's vibrations, or by DFT's own where those were in doubt. It's used in every method. The model with no outer waters uses the form from which that cluster was begun, which needn't be its own lowest. Except under its clusters, a species is described below as it is with no outer waters.", "outer_waters": "The learned potential searched about 250 arrangements of the outer waters on that form, and B3LYP-D4 relaxed the whole of the likeliest cluster in which the solute keeps its protons and ligands. Its vibrations are from one-sided differences of DFT's forces, less the potential's estimate of their anharmonic error. A solute X has the chemical potential of X(H₂O)₁₂, less that of (H₂O)₁₂ at a twelfth of the liquid's concentration. One minimum so stands for the liquid's many arrangements. Bound waters may come off as it relaxes, which leaves more than 12 outer ones, and those further ones are subtracted at water's own chemical potential. The solute's conformation isn't searched again among the waters, so it may keep an inner hydrogen bond that they would really open. A free ligand, or an ion with only water's ligands, usually has the mean of two or three independent searches. Any CCSD(T) value with outer waters is ωB97M-V's, plus what CCSD(T) changes in the reaction without them, in which each proton is for this counted as H₃O⁺ less H₂O. There is none if a species has another form among the waters.", "free_energies": "All methods share the terms for nuclear motion: a rigid rotor with B3LYP-D4's unscaled harmonic vibrations, from differences of its forces, with Grimme's free-rotor entropy for modes under about 100 cm⁻¹. Small imaginary wavenumbers, which waters' nearly free turns often give, count as real. The terms include the spin's multiplicity and the symmetry number, which for a complex and its clusters is that of its donors on the nearest ideal polyhedron, halved if it's chiral and its ligand isn't. A linear complex has the whole molecule's, if that is larger. Other forms, conformers and orbital degeneracy aren't counted. Solutes are at 1 mol/L, and water is the pure liquid.", "energies": "Final energies are single points by PySCF, in the def2-TZVPD basis with density fitting, in SMD's continuum of water at 25 °C, with SMD18's radii for Br and I and at least 2 Å for each metal. Elements past Kr have def2's scalar-relativistic core potentials, and there is no other relativity, no spin–orbit coupling and no counterpoise correction. The second continuum is C-PCM, with 1.2 times the van der Waals radii (1.32 Å for H, and at least 2.4 Å for metals) and no surface tensions. The values in a vacuum are on the same structures. There most ions with two or more negative charges don't bind their last electrons, which only the basis holds in. CCSD(T) is a composite estimate of its basis limit in a vacuum, with ωB97M-V's solvation energy added: Hartree–Fock in quadruple zeta, MP2's correlation extrapolated from triple and quadruple zeta (both by PySCF), and Psi4's DLPNO-CCSD(T) less its local MP2 in triple zeta, with its normal cut-offs, but for a tight one on pairs and looser ones on triples. The bases are jun-cc-pV(n+d)Z for H, B to F and Al to Cl, cc-pwCVnZ for the d block, and aug-cc-pwCVnZ less its highest diffuse shell for the heavier p block, with core potentials from Cu on. The d block's outer cores and the heavier p block's d shells are correlated, and other cores are frozen. On 14 small reactions of ours, the local approximation was 0.014 eV (0.6% of their mean size) from canonical CCSD(T) on average, and at most 0.04 eV (3%), and bound every complex a little too weakly.", "water": "With outer waters, a water molecule's chemical potential is the step from (H₂O)₁₂ to (H₂O)₁₃, by the means of about 16 searches of each. Without them, it's that of one molecule in the continuum, at 55.34 mol/L.", "properties": "Charges, spins and Wiberg's bond orders are of ωB97M-V's orbitals in SMD, in intrinsic atomic orbitals that are built on the free atoms' Hartree–Fock orbitals. The frontier levels are that calculation's too, where the lowest empty one is often a diffuse state, and the dipole is about the centre of mass.", "tests": "Of 464 species that were searched again with twice the starts, 13 came out over 14 kJ/mol lower with outer waters, which is 2.5 powers of ten in a constant, and 13 as much higher. The largest fall was 25 kJ/mol. Of 925 searches of outer waters on ions that had several, 1 ended over 25 kJ/mol above their middle one, or the lower of two. Such a stray is left out, but wouldn't be noticed in a complex with a ligand, which nearly always has only one. In 189 reactions with no outer waters, ωB97M-V/def2-QZVPPD was 2.9 kJ/mol from the main method on average (4.2% of their free energies' mean size). In 189 reactions with no outer waters, ωB97M-V by Psi4 was 0.9 kJ/mol from the main method on average (1.3% of their free energies' mean size).", "runs": "The runs below include those on rival forms, whose warnings needn't apply to the forms that are used."}, "results": [{"model": "with 12 outer waters", "equation": "[Ga(H₂O)₆]³⁺ + NCS⁻ ⇌ [Ga(NCS)(H₂O)₅]²⁺ + H₂O", "known_error": "Against 553 binding constants that were measured, or follow from measured constants, ωB97M-V's values with 12 outer waters were 2.5 powers of ten off on average (50% of their mean size), with a mean error of +1.8. The other methods' average misses were: PBE0-D3(BJ) 3.3, r²SCAN-D4 2.9, CCSD(T) 2.5 (on 131). Between like-charged cases that differ only in the ion or the ligand, the 2741 changes were off by 67% of their measured mean size, and 92% of the 1754 of a power of ten or more had the right sign. Within one oxidation state, the 2708 changes were off by 67% of their measured mean size, and 92% of the 1736 of a power of ten or more had the right sign. The check of ωB97M-V, whose marks were 2 powers of ten, 50% and 85%, was missed. For the 270 with a ligand that we class, like this one, as binding by one donor, the mean error was +0.3, with a standard deviation of 1.9. For the 51 with this case's charges, the mean error was +0.3, with a standard deviation of 2.1. For the 7 with this ion, the mean error was +3.3, with a standard deviation of 3.2. For the 5 with this ligand, the mean error was +1.3, with a standard deviation of 2.1.", "scatter": "Independent searches of one solute's outer waters scatter by about 6 kJ/mol, which here is a standard deviation of about 1.3 in the value.", "log₁₀ K of binding": {"ωB97M-V": -2.9, "PBE0-D3(BJ)": -1.8, "r²SCAN-D4": -2.6, "CCSD(T)": -2.9}, "agreement": "The 4 methods agree in sign, and span 1.1, or 38% of ωB97M-V's value. They share the structures and the model of the water, whose errors aren't in that spread."}, {"model": "with no outer waters", "equation": "[Ga(H₂O)₆]³⁺ + NCS⁻ ⇌ [Ga(NCS)(H₂O)₅]²⁺ + H₂O", "known_error": "Against 553 binding constants that were measured, or follow from measured constants, ωB97M-V's values with no outer waters were 9.3 powers of ten off on average (185% of their mean size), with a mean error of +9.3. The other methods' average misses were: PBE0-D3(BJ) 10.0, r²SCAN-D4 10.1, LC-ωPBE-D3(BJ) 10.4, CCSD(T) 9.1 (on 188). Between like-charged cases that differ only in the ion or the ligand, the 2741 changes were off by 121% of their measured mean size, and 93% of the 1754 of a power of ten or more had the right sign. Within one oxidation state, the 2708 changes were off by 120% of their measured mean size, and 93% of the 1736 of a power of ten or more had the right sign. The check of ωB97M-V, whose marks were 2 powers of ten, 50% and 85%, was missed. For the 270 with a ligand that we class, like this one, as binding by one donor, the mean error was +6.9, with a standard deviation of 5.1. For the 51 with this case's charges, the mean error was +10.5, with a standard deviation of 5.4. For the 7 with this ion, the mean error was +16.2, with a standard deviation of 8.6. For the 5 with this ligand, the mean error was +5.2, with a standard deviation of 1.6.", "log₁₀ K of binding": {"ωB97M-V": 9.0, "PBE0-D3(BJ)": 10.4, "r²SCAN-D4": 10.3, "LC-ωPBE-D3(BJ)": 10.0, "CCSD(T)": 9.0}, "agreement": "The 5 methods agree in sign, and span 1.4, or 16% of ωB97M-V's value. They share the structures and the model of the water, whose errors aren't in that spread.", "in_another_continuum": {"ωB97M-V in C-PCM": 12.8}}], "free_energy's_parts_kJ_per_mol": {"ωB97M-V energy in a vacuum": -1216.6, "ωB97M-V SMD solvation": 1162.2, "B3LYP-D4 nuclear motion, with spin and symmetry": 3.0, "total with no outer waters": -51.3, "ωB97M-V change to the model with outer waters": 67.6, "total with 12 outer waters": 16.3}, "species": [{"species": "[Ga(H₂O)₆]³⁺", "spin": "singlet", "coordination_number": 6, "shape": "octahedral", "bonds_to_the_centre": [{"donor": "H₂O", "B3LYP-D4_lengths_Å": [1.991, 1.992, 1.993, 1.997, 1.997, 1.997], "ωB97M-V_bond_orders": [0.4, 0.4, 0.4, 0.41, 0.41, 0.41]}], "ωB97M-V_charges_e": {"Ga": 1.45, "H₂O, on average": 0.26}, "most_positive_proton": {"on": "O", "ωB97M-V_charge_e": 0.459, "B3LYP-D4_bond_length_Å": 0.974}, "ωB97M-V_levels_eV": {"highest filled": -13.334, "lowest empty": 0.024}, "ωB97M-V_dipole_D": 5.44, "ωB97M-V_SMD_solvation_energy_kJ_per_mol": -2002.0, "CCSD_T1_diagnostic": 0.0099, "B3LYP-D4_zero_point_energy_kJ_per_mol": 399.4, "symmetry_number": 24, "searched": {"relaxations by the learned potential": 264, "constitutions ranked by DFT": 7, "forms that DFT began to relax": 4}, "its_clusters_with_outer_waters": [{"hydrogen_bonds_given_to_the_outer_waters": 12, "hydrogen_bonds_taken_from_them": 1, "ωB97M-V_charge_on_them_e": 1.03, "B3LYP-D4_bonds_to_the_centre_Å": {"H₂O": [1.981, 1.985, 1.989, 1.994, 2.031, 2.034]}, "ωB97M-V_chemical_potential_less_that_with_no_outer_waters_kJ_per_mol": -91.6}, {"hydrogen_bonds_given_to_the_outer_waters": 12, "hydrogen_bonds_taken_from_them": 2, "ωB97M-V_charge_on_them_e": 1.04, "B3LYP-D4_bonds_to_the_centre_Å": {"H₂O": [1.981, 1.982, 1.991, 1.997, 2.013, 2.026]}, "ωB97M-V_chemical_potential_less_that_with_no_outer_waters_kJ_per_mol": -92.7}, {"hydrogen_bonds_given_to_the_outer_waters": 12, "hydrogen_bonds_taken_from_them": 1, "ωB97M-V_charge_on_them_e": 1.04, "B3LYP-D4_bonds_to_the_centre_Å": {"H₂O": [1.988, 1.988, 1.991, 1.993, 2.008, 2.031]}, "ωB97M-V_chemical_potential_less_that_with_no_outer_waters_kJ_per_mol": -103.5}]}, {"species": "NCS⁻", "spin": "singlet", "ωB97M-V_most_negative_donor's_charge_e": -0.61, "ωB97M-V_levels_eV": {"highest filled": -8.146, "lowest empty": 1.09}, "ωB97M-V_dipole_D": 2.58, "ωB97M-V_SMD_solvation_energy_kJ_per_mol": -224.2, "CCSD_T1_diagnostic": 0.0158, "B3LYP-D4_zero_point_energy_kJ_per_mol": 22.8, "symmetry_number": 1, "searched": {"relaxations by the learned potential": 88, "constitutions ranked by DFT": 1, "forms that DFT began to relax": 1}, "its_clusters_with_outer_waters": [{"hydrogen_bonds_given_to_the_outer_waters": 0, "hydrogen_bonds_taken_from_them": 6, "ωB97M-V_charge_on_them_e": -0.23, "ωB97M-V_chemical_potential_less_that_with_no_outer_waters_kJ_per_mol": -6.0}, {"hydrogen_bonds_given_to_the_outer_waters": 0, "hydrogen_bonds_taken_from_them": 4, "ωB97M-V_charge_on_them_e": -0.2, "ωB97M-V_chemical_potential_less_that_with_no_outer_waters_kJ_per_mol": -6.0}, {"hydrogen_bonds_given_to_the_outer_waters": 0, "hydrogen_bonds_taken_from_them": 4, "ωB97M-V_charge_on_them_e": -0.2, "ωB97M-V_chemical_potential_less_that_with_no_outer_waters_kJ_per_mol": -1.1}]}, {"species": "[Ga(NCS)(H₂O)₅]²⁺", "spin": "singlet", "coordination_number": 6, "shape": "octahedral", "opposite_each_other": ["H₂O and H₂O", "H₂O and H₂O", "H₂O and N of NCS"], "bonds_to_the_centre": [{"donor": "N of NCS", "B3LYP-D4_lengths_Å": [1.912], "ωB97M-V_bond_orders": [0.58]}, {"donor": "H₂O", "B3LYP-D4_lengths_Å": [2.021, 2.022, 2.023, 2.031, 2.031], "ωB97M-V_bond_orders": [0.39, 0.39, 0.38, 0.38, 0.38]}], "ωB97M-V_charges_e": {"Ga": 1.37, "NCS": -0.59, "H₂O, on average": 0.24}, "most_positive_proton": {"on": "O", "ωB97M-V_charge_e": 0.454, "B3LYP-D4_bond_length_Å": 0.974}, "ωB97M-V_levels_eV": {"highest filled": -9.219, "lowest empty": 0.186}, "ωB97M-V_dipole_D": 22.52, "ωB97M-V_SMD_solvation_energy_kJ_per_mol": -1033.1, "CCSD_T1_diagnostic": 0.0131, "B3LYP-D4_zero_point_energy_kJ_per_mol": 359.9, "symmetry_number": 4, "searched": {"relaxations by the learned potential": 176, "constitutions ranked by DFT": 13, "forms that DFT began to relax": 6}, "B3LYP-D4_harmonic_wavenumbers_cm⁻¹": "36 37 79 98 107 112 137 143 149 158 182 198 200 205 213 241 275 324 363 400 401 423 469 472 486 491 493 506 512 705 724 735 754 773 922 1588 1592 1595 1600 1609 2147 3713 3715 3716 3717 3722 3785 3787 3787 3789 3791", "B3LYP-D4_atoms_Å": "Ga 0.000 0.000 0.000; S -3.995 1.910 -1.577; C -2.630 1.265 -1.034; N -1.621 0.790 -0.633; O 1.161 1.046 -1.281; O 0.358 1.457 1.357; O 1.728 -0.874 0.614; O -0.953 -1.025 1.459; O -0.090 -1.599 -1.249; H 0.756 1.300 -2.129; H 0.307 1.205 2.296; H -1.896 -1.220 1.317; H 1.756 -1.848 0.610; H -0.925 -1.705 -1.740; H 1.178 1.971 1.247; H 2.073 -0.589 1.479; H 0.626 -1.660 -1.908; H -0.538 -1.854 1.758; H 2.033 0.666 -1.489", "its_clusters_with_outer_waters": [{"hydrogen_bonds_given_to_the_outer_waters": 8, "hydrogen_bonds_taken_from_them": 2, "ωB97M-V_charge_on_them_e": 0.7, "B3LYP-D4_bonds_to_the_centre_Å": {"N of NCS": [1.946], "H₂O": [1.996, 1.997, 2.013, 2.021, 2.096]}, "ωB97M-V_chemical_potential_less_that_with_no_outer_waters_kJ_per_mol": -41.7}], "the_first_cluster's_B3LYP-D4_atoms_Å": "Ga 0.000 0.000 0.000; S -3.566 2.807 -1.358; C -2.360 1.826 -0.931; N -1.476 1.107 -0.617; O 1.277 0.953 -1.205; O 0.462 1.270 1.492; O 1.660 -1.119 0.619; O -1.126 -0.985 1.359; O -0.377 -1.442 -1.327; H 1.071 0.912 -2.211; H 0.547 0.764 2.355; H -1.253 -1.944 1.139; H 1.504 -2.075 0.896; H -0.665 -2.299 -0.918; H 1.290 1.823 1.366; H 2.138 -0.708 1.359; H 0.308 -1.649 -2.030; H -0.705 -0.932 2.262; H 2.200 0.671 -1.103; O 2.502 -1.838 4.011; H 2.741 -2.204 3.143; H 3.276 -1.317 4.277; O 2.605 2.774 1.147; H 2.896 2.711 0.223; H 3.373 2.491 1.669; O 1.410 -3.684 1.208; H 1.574 -3.969 2.120; H 2.120 -4.097 0.645; O -1.257 1.222 5.139; H -0.813 1.818 5.760; H -1.467 1.780 4.350; O 2.524 2.232 -5.227; H 2.998 2.886 -4.689; H 3.227 1.709 -5.644; O 0.780 0.732 -3.704; H 1.423 1.238 -4.257; H 1.033 -0.213 -3.782; O 3.276 -4.539 -0.529; H 4.101 -4.886 -0.159; H 3.502 -3.648 -0.885; O 1.434 -1.903 -3.202; H 2.272 -1.954 -2.676; H 1.364 -2.735 -3.695; O -1.782 2.528 2.750; H -1.727 3.495 2.748; H -1.034 2.229 2.193; O 0.254 -0.358 3.529; H 1.047 -0.861 3.831; H -0.177 0.104 4.288; O -1.099 -3.446 0.296; H -0.233 -3.772 0.645; H -1.711 -4.196 0.260; O 3.462 -1.924 -1.407; H 2.948 -1.509 -0.680; H 4.272 -1.400 -1.497"}], "run_times": ["a search by a learned potential (OrbMol-v2, with a cheap continuum), with single points by B3LYP-D4 in C-PCM water in PySCF, 3 runs (3 to 22 atoms): 18 to 231 s each on 8 vCPUs (AMD EPYC).", "relaxation of the likeliest forms by B3LYP-D4 in C-PCM water, in PySCF, 2 runs (19 atoms): 287 to 492 s each on 8 vCPUs (AMD EPYC, Intel Xeon).", "a search by a learned potential (OrbMol-v2, with a cheap continuum), with single points and forces by B3LYP-D4 in C-PCM water in PySCF, 2 runs (19 to 22 atoms): 124 to 471 s each on 8 vCPUs (AMD EPYC, Intel Xeon).", "relaxation of the likeliest forms by B3LYP-D4 in C-PCM water, in PySCF, 2 runs (3 atoms): 17 to 25 s each on 4 vCPUs (AMD EPYC).", "vibrations by B3LYP-D4 in C-PCM water, in PySCF, 2 runs (3 atoms): 5 to 11 s each on 4 vCPUs (AMD EPYC).", "def2-TZVPD single points in PySCF, in four functionals in SMD water, and in ωB97M-V also in C-PCM and a vacuum, 9 runs (3 to 19 atoms): 11 to 834 s each on 4 vCPUs (AMD EPYC, Intel Xeon).", "vibrations by B3LYP-D4 in C-PCM water, in PySCF, 2 runs (19 atoms): 291 to 419 s each on 16 vCPUs (AMD EPYC, Intel Xeon).", "a search of outer waters by a learned potential (OrbMol-v2, with a cheap continuum), 7 runs (39 to 55 atoms): 402 to 1,112 s each on 32 vCPUs (AMD EPYC, Intel Xeon).", "relaxation with outer waters by B3LYP-D4 in C-PCM water, in PySCF, 7 runs (39 to 55 atoms): 302 to 1,306 s each on 16 vCPUs (AMD EPYC, Intel Xeon).", "vibrations with outer waters by B3LYP-D4 in C-PCM water, in PySCF, 11 runs (39 to 55 atoms): 837 to 2,887 s each on 32 vCPUs (AMD EPYC, Intel Xeon).", "def2-TZVPD single points in PySCF, in three functionals in SMD water, 3 runs (55 atoms): 912 to 1,044 s each on 16 vCPUs (AMD EPYC).", "def2-TZVPD single points in PySCF, in three functionals in SMD water, 3 runs (39 atoms): 801 to 912 s each on 8 vCPUs (AMD EPYC).", "def2-TZVPD single points in PySCF, in three functionals in SMD water (55 atoms): 791 s on 32 vCPUs (AMD EPYC)."]}